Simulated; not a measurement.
{"formula": "Rb8ZrMo6O24", "space_group": "C2/m", "property": "band gap under pressure", "method": {"name": "r²SCAN, from cells of slightly less and more volume with the shape and atoms relaxed, at 0 K", "program": "dft", "known_error": "In our tests of r²SCAN on nine mostly stiff crystals without moments, the gap's dE/d ln V was on average 1.0 eV from the measured one and its dE/dP 7 meV per GPa, though a soft crystal's error per GPa can be many times that."}, "notes": ["The remaining notes are on the crystal's structure and ground state.", "In a wide-gap oxide of Ti, V, Nb, Ta, Mo or W, the gap in r²SCAN is typically 0 to 15% below the measured edge of absorption, by our tests."], "caution": "Some of these results are doubtful; see the notes after them.", "structure": {"cell": {"a": 9.975, "b": 18.898, "c": 7.962, "beta": 107.74}, "sites": [["Rb", "4g", 0, 0.3379, 0], ["Rb", "4i", 0.21, 0, 0.1547], ["Rb", "8j", 0.1899, 0.3258, 0.6052], ["Zr", "2c", 0, 0, 0.5], ["Mo", "4i", 0.3906, 0, 0.7098], ["Mo", "8j", 0.1005, 0.157, 0.7939], ["O", "4i", 0.219, 0, 0.535], ["O", "4i", 0.352, 0, 0.9086], ["O", "8j", 0.0087, 0.2311, 0.2685], ["O", "8j", 0.0089, 0.4254, 0.3044], ["O", "8j", 0.0075, 0.076, 0.6939], ["O", "8j", 0.1686, 0.1483, 0.0239], ["O", "8j", 0.2402, 0.1709, 0.7103]], "relaxed_in": "r²SCAN", "starting_structure": "a calculated one from the Materials Project"}, "values": {"gap_slope_with_pressure_meV_per_GPa": 14.2, "gap_slope_with_log_volume_eV": -0.4, "least_direct_gap_slope_with_log_volume_eV": -0.6, "hydrostatic_bulk_modulus_GPa": 28.0}, "ground_state": {"method": "r²SCAN", "program": "dft", "energy_above_hull_meV_per_atom": 0, "band_gap_eV": 4.39, "magnetic_order": "none"}, "notes_on_the_results": {"notes": ["With 2% less and more volume (steps of 0.02 in ln V), and the shape and atoms relaxed, the pressure changes by +0.60 and −0.52 GPa, which is a bulk modulus of 28.0 GPa. Each 1% of volume changes a by 0.37%, b by 0.37% and c by 0.31%, and the angles too.", "The r²SCAN gap changes by +7 meV when squeezed and by −9 meV when stretched, so dE/d ln V is −0.40 eV and dE/dP is 14.2 meV per GPa.", "The least direct gap changes by +12 meV when squeezed and by −12 meV when stretched, so its dE/d ln V is −0.60 eV and its dE/dP is 21.4 meV per GPa.", "A slope of under 1 eV in the volume is within the method's error, so even its sign is unsure."]}, "run_times": {"this_property": ["r²SCAN relaxation in a fixed cell, 9 runs (39 atoms, 60 k-points): from 39 s (3 steps) to 2.7 min (4 steps) on 16 vCPUs (Intel Xeon), summing to 14 min.", "r²SCAN single point with band energies, 3 runs (39 atoms, 20 k-points, bands at 24 k-points): 12 to 20 s each on 16 vCPUs, summing to 46 s.", "Together these used 4.0 vCPU-hours."]}}